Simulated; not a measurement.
{"formula": "Ca6ZrSe8", "space_group": "Fm-3m", "property": "lattice thermal conductivity", "of": {"temperature_K": 600}, "method": {"name": "the phonons' Boltzmann equation with three-phonon, four-phonon and isotope scattering, and wave-like tunnelling between branches, on forces from r²SCAN+rVV10", "program": "The DFT code, phono3py 4.13 and FourPhonon 1.3, with our own scripts for the force constants", "known_error": "In our test of r²SCAN near 300 K on 44 crystals that are bonded in three dimensions, it lay typically 13% above single crystals' measured values and 50% above polycrystals', and one in ten was off by a factor of 2."}, "notes": ["The crystal is taken as perfectly ordered, and any mixing of its elements on one kind of site, as in a solid solution, would usually lower the conductivity, and greatly if their masses differ widely.", "The conductivity is a mean over directions, for the perfect lattice as it is at 0 K, whether or not that survives to this temperature.", "The force constants were fitted to the forces in 42 randomly displaced supercells, with Born charges found by perturbation theory with r²SCAN.", "The strongest bonds set the cubic forces' share, which says little of a loosely held atom.", "The carriers' medians are weighted by the heat that each mode carries, and that of the free path needn't be the product of the other two. These medians follow whichever modes still carry the heat, so more scattering can raise them.", "Branches are counted from the lowest at each wavevector.", "The phonons' mesh has 729 wavevectors, and a listed mode's share of the heat is that of all its equivalent wavevectors together. The modes nearest Γ also stand for the longer waves that the mesh misses, so their shares, and those of the lowest frequencies, depend on the mesh.", "Tunnelling between branches is in the conductivity, and is left out of the shares of the heat and of the medians.", "An element's sites are numbered in the order in which the structure lists them.", "Wavevectors q are in the reciprocal axes of the conventional cell.", "The remaining notes are on the crystal's structure and ground state.", "The gap in r²SCAN+rVV10 is typically 20 to 30% too narrow, by our tests."], "structure": {"cell": {"a": 11.72}, "sites": [["Ca", "24d", 0, 0.25, 0.25], ["Zr", "4a", 0, 0, 0], ["Se", "8c", 0.25, 0.25, 0.25], ["Se", "24e", 0.2331, 0, 0]], "relaxed_in": "r²SCAN+rVV10", "starting_structure": "a calculated one, made by putting other elements into a structure from the Materials Project or the Crystallography Open Database and relaxing it with the learned potential PET-OMat"}, "values": {"conductivity_W_per_m_K": 2.4, "isotopically_pure_conductivity_W_per_m_K": 2.4, "conductivity_in_100_nm_grains_W_per_m_K": 1.9, "frequency_below_which_heat_is_carried_in_100_nm_grains_cm-1": {"50%": 70, "90%": 154}, "percent_of_heat_by_the_lowest_three_branches_in_100_nm_grains": 51, "lattice_thermal_diffusivity_mm2_per_s": 1.6, "isochoric_heat_capacity_MJ_per_m3_K": 1.52, "heat_carriers": {"median_free_path_nm": 12, "median_speed_km_per_s": 2.2, "median_lifetime_ps": 5.3, "percent_of_heat_capacity_that_carries_half_the_heat": 2.2}, "frequency_below_which_heat_is_carried_cm-1": {"50%": 55, "90%": 143}, "percent_of_heat_by_frequency_cm-1": {"0 to 20": 10, "20 to 40": 22, "40 to 60": 23, "60 to 80": 11, "80 to 100": 8, "100 to 120": 10, "120 to 140": 6, "140 to 160": 3, "160 to 180": 2, "180 to 200": 3, "over 200": 2}, "percent_of_heat_by_branch": {"1": 24, "2": 16, "3": 20, "4": 3, "5": 3, "6": 2, "7 to 45": 32}, "modes_that_carry_the_most_heat": [{"branch": 3, "at": "q = (1/9, 1/9, 1/9)", "equivalent_wavevectors": 8, "frequency_cm-1": 25, "speed_km_per_s": 4.4, "lifetime_ps": 38, "percent_of_heat": 7.7}, {"branch": 1, "at": "q = (2/9, 0, 0)", "equivalent_wavevectors": 6, "frequency_cm-1": 16, "speed_km_per_s": 2.5, "lifetime_ps": 89, "percent_of_heat": 3.9}, {"branch": 2, "at": "q = (2/9, 0, 0)", "equivalent_wavevectors": 6, "frequency_cm-1": 16, "speed_km_per_s": 2.5, "lifetime_ps": 89, "percent_of_heat": 3.9}, {"branch": 1, "at": "q = (2/9, 2/9, 0)", "equivalent_wavevectors": 12, "frequency_cm-1": 23, "speed_km_per_s": 2.5, "lifetime_ps": 44, "percent_of_heat": 3.3}, {"branch": 1, "at": "q = (4/9, 2/9, 0)", "equivalent_wavevectors": 24, "frequency_cm-1": 35, "speed_km_per_s": 2.3, "lifetime_ps": 21, "percent_of_heat": 2.2}, {"branch": 2, "at": "q = (1/3, 1/9, 1/9)", "equivalent_wavevectors": 24, "frequency_cm-1": 29, "speed_km_per_s": 2.9, "lifetime_ps": 11, "percent_of_heat": 1.9}, {"branch": 3, "at": "q = (2/9, 2/9, 0)", "equivalent_wavevectors": 12, "frequency_cm-1": 41, "speed_km_per_s": 4.2, "lifetime_ps": 8.9, "percent_of_heat": 1.9}, {"branch": 1, "at": "q = (1/3, 1/9, 1/9)", "equivalent_wavevectors": 24, "frequency_cm-1": 28, "speed_km_per_s": 2.6, "lifetime_ps": 13, "percent_of_heat": 1.9}], "heat_capacity_weighted_anharmonic_linewidth_percent_of_frequency": 2.8, "cubic_forces_at_classical_thermal_displacements_percent_of_harmonic": 26, "four_phonon_percent_of_heat_carrying_phonons_scattering": 12, "tunnelling_percent_of_conductivity": 16}, "ground_state": {"method": "r²SCAN+rVV10", "program": "dft", "energy_above_hull_meV_per_atom": 12, "magnetic_order": "none"}, "notes_on_the_results": {"notes": ["The conductivity would be 16% higher without four-phonon scattering, and unchanged in the relaxation-time approximation.", "Our own correction for the longest sound waves, which phono3py's mesh samples poorly, gives 8% of the conductivity.", "The grains' walls are taken to scatter every phonon. The conductivity in grains includes 0.37 W/(m K) of tunnelling, which was calculated again with the walls' scattering added to the modes' widths.", "Tunnelling isn't calculated again for the mean values without four-phonon scattering and with one isotope of each element, but is held at 0.37 W/(m K).", "By the fitted force constants, the lowest optical mode at Γ is 78 cm⁻¹, with 65% of its kinetic energy on Se (65% on Se2) and 35% on Ca; and the lowest mode of the waves that double the cell, at X, is 55 cm⁻¹, moving the atoms mostly across the wavevector, with 65% of its kinetic energy on Se (44% on Se2 and 21% on Se1) and 35% on Ca. A mode can be low because its atoms are heavy, so these shares needn't show which atom is held most loosely.", "A separate calculation of its harmonic spectrum, by frozen waves, found no imaginary mode at its own wavevectors."]}, "run_times": {"this_property": ["Drawing of randomly displaced supercells: 1 s on 4 vCPUs (AMD EPYC).", "r²SCAN+rVV10 single point, 46 runs: from 9 s (45 atoms, 4 k-points) to 77 s (75 atoms, 12 k-points) on 16 vCPUs, summing to 17 min.", "r²SCAN DFPT permittivity and Born charges with their ground state (15 atoms, 4×4×4 k-mesh, further k-points of its own for the field's response): 17 s on 16 vCPUs (AMD EPYC).", "phono3py and FourPhonon, phonon Boltzmann transport with three-phonon scattering and randomly sampled four-phonon processes, after a fit of force constants to given forces (15 atoms, 729 three-phonon q-points): 1.7 min on 16 vCPUs (AMD EPYC).", "Together these used 5.1 vCPU-hours."]}}